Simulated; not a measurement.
{"fragment": "Ni(CH3C(CH2)CH3)Cl", "formula": "NiC4H8Cl", "face": "Ni₂Al₃(10-11)", "about": "Part of a network of reactions for the thermal atomic layer deposition of Ni2Al3 on itself. The slab was cut from the crystal at rev-vdW-DF2's lattice (a = 4.023, c = 4.895 Å), and is 8.5 Å thick, with its lowest 56% of atoms held and Al outermost. In rev-vdW-DF2 it had the lowest surface energy of 27 endings of 9 low-index faces that aren't polar, each in its smallest cell, at chemical potentials midway between those of the film's equilibria with its two neighbouring solids. In rev-vdW-DF2's tests of this slab with Cl, CO and an adatom, a finer k-mesh than the energies' moved an energy of adsorption by up to 0.01 eV (0.9%), a wider cell (where the site was the same) by 0.01 eV (0.9%), and more held layers by 0.04 eV (2.9%), where the percentages are of those energies' mean size.", "method": "Plane-wave PAW DFT. rev-vdW-DF2 made the structures and vibrations, from starts that learned potentials proposed, and r²SCAN+rVV10, optB88-vdW and RPBE are single points on those structures. optB88-vdW is close kin to rev-vdW-DF2, so their agreement shows little, and RPBE has no dispersion, so it binds large fragments too weakly. A star marks what is adsorbed. Each fragment is alone in its cell on a clean face, where a film that grows is crowded and rough. Energies are electronic, with no zero-point energy unless they say so. The slab is Al60Ni30, with its lowest 50 atoms held, in a cell of 1.21 nm² by 27.5 Å, with a dipole correction. Its k-mesh is 2×2 shifted for structures and 3×3 for energies, which are extrapolated from a Gaussian smearing of 0.2 eV. Each energy had a search for lower electronic states. rev-vdW-DF2's also tested for a magnet, and the other methods have spin only where it found one. Free molecules and solids were relaxed in rev-vdW-DF2 too, in cells and meshes of their own, and each method has one cutoff for them and the slab. Atoms count as bonded within 1.22 times the sum of their covalent radii plus 0.1 Å, and hollows of different stacking aren't told apart. Wavenumbers are with the slab held still, so by the reduced mass the stretch of a bond to one of its atoms is too low, by up to about half where that atom is much the lighter.", "search": "The learned potential PET-MAD relaxed 112 starts, which were made by docking it at random sites. It then tried 96 changes to the lowest. Another learned potential relaxed 144 more starts. DFT relaxed 5 of the proposed structures.", "known_errors": ["Against 9 binding energies of H, O and small molecules on Ru, Rh and Ir, derived from measurements, the mean absolute error was 0.33 eV (29% of the mean size) in rev-vdW-DF2, 0.49 (43%) in r²SCAN+rVV10, 0.33 (29%) in optB88-vdW and 0.29 (25%) in RPBE. In rev-vdW-DF2, all of them were too strong. RPBE's error is mostly that of NH₃ and two alkanes, which it binds too weakly or not at all. In rev-vdW-DF2, 7 differences between them of over 0.2 eV (0.61 on average) were 25% off, and 100% had the right sign. So rev-vdW-DF2 missed our pass mark (0.2 eV and 25%, with differences under 50% off and 85% right in sign). Trends between faces are barely tested. No measured case had a halogen, a precursor or a large ligand, or was on Mo or a compound.", "In all 26 whole reactions that were checked against tabulated enthalpies (of metal halides, carbonyls and RuO₄), all four methods put the way from the gaseous precursor to the film too far uphill, by a mean 1.6 to 1.9 eV a molecule (47% to 57% of the mean size). Their spread doesn't show this error, and how it's shared among the steps is unknown.", "A random 75 early fragments were searched again, about three times as hard and from another seed. In rev-vdW-DF2 that found a state over 0.1 eV lower (3% of a mean formation energy) in 6 of them, by at most 0.8 eV. The larger ones among them had had about 50 to 65 starts on PET-MAD, where later ones have 112."], "first_starts_that_became_something_else_on_PET-MAD": {"Ni(CH3C(CH2)CH3)* + Cl*": 1}, "formation_energy_eV": {"reaction": "Ni(solid) + 4 CH4(g) + HCl(g) → Ni(CH3C(CH2)CH3)Cl* + 4.5 H2(g)", "rev-vdW-DF2": -0.06, "r²SCAN+rVV10": 0.14, "optB88-vdW": -0.2, "RPBE": 1.25, "range": "1.45 eV, 352% of their mean size (0.34 eV without RPBE)", "signs": "differ"}, "in_rev-vdW-DF2": {"bonded": "Ni to 4 Al; C to 1 Al; Cl to 1 Al", "bonds_to_the_slab_Å": {"Ni1–Al(s)": [2.35, 2.5, 2.51, 2.53], "C2–Al(s)": [2.51], "Cl14–Al(s)": [2.3]}, "own_bonds_Å": {"Ni1–C2": 2.07, "Ni1–C5": 2.06, "C2–C5": 1.41, "C5–C6": 1.51, "C5–C10": 1.51, "Ni1–Cl14": 2.32}, "bader_charge_e": -1.96, "bader_charges_e": {"Ni1": -1.0, "C2": -0.27, "C5": -0.07, "C6": 0.03, "C10": 0.03, "Cl14": -0.74}, "work_function_eV": {"clean": 3.87, "with_it": 3.65}, "largest_move_of_a_slab_atom_Å": 0.27, "poses_and_their_eV_above_it_on_the_structures_mesh": [["Ni to 4 Al; C to 1 Al; Cl to 1 Al", 0.0], ["Ni to 4 Al; Cl to 1 Al", 0.08], ["Ni to 4 Al; Cl to 1 Al", 0.11], ["Ni to 4 Al and 1 Ni; C to 1 Al; Cl to 1 Al", 0.27]], "structure_Å": "Ni1 0.00 0.00 1.61; C2 -0.92 -1.59 2.56; H3 -0.41 -2.56 2.42; H4 -2.01 -1.63 2.45; C5 -0.38 -0.71 3.51; C6 0.92 -1.05 4.21; H7 1.48 -0.14 4.49; H8 1.56 -1.68 3.58; H9 0.70 -1.60 5.14; C10 -1.29 0.24 4.25; H11 -0.78 1.17 4.53; H12 -1.64 -0.23 5.18; H13 -2.18 0.50 3.65; Cl14 1.10 1.87 2.44; Al(s) 1.69 -0.87 -0.01; Al(s) -1.58 1.08 -0.01; Al(s) 1.05 1.77 0.14; Al(s) -0.90 -1.50 0.05"}, "doubts": ["Some of these results are doubtful; see the notes after them."], "notes_on_the_results": {"doubts": ["In DFT 1 of its 5 starts didn't stay whole, and the lowest of those became Ni(CH3C(CH2)CH3)* + Cl*, so this minimum may be a high and short-lived one, whose energy is no guide to how strongly the face binds it."]}, "run_times": ["a search for a fragment's poses with the learned potential PET-MAD (104 atoms): 1,028 s on 16 vCPUs (AMD EPYC).", "relaxations with a learned potential, and not DFT (104 atoms): 26 s on one shared H100.", "rev-vdW-DF2 relaxation of a slab, 6 runs (90 to 104 atoms): 31 to 478 s each on 16 vCPUs (AMD EPYC, Intel Xeon).", "rev-vdW-DF2 single point on a slab, with a search for lower electronic states, 4 runs (90 to 104 atoms): 22 to 587 s each on 16 vCPUs (AMD EPYC, Intel Xeon).", "r²SCAN+rVV10 single point on a slab, with a search for lower electronic states, 2 runs (90 to 104 atoms): 206 to 209 s each on 16 vCPUs (AMD EPYC, Intel Xeon).", "optB88-vdW single point on a slab, with a search for lower electronic states, 2 runs (90 to 104 atoms): 123 to 189 s each on 16 vCPUs (Intel Xeon).", "RPBE single point on a slab, with a search for lower electronic states, 2 runs (90 to 104 atoms): 70 to 205 s each on 16 vCPUs (Intel Xeon).", "rev-vdW-DF2 force constants of an adsorbate by finite differences in the DFT code, 3 runs (104 atoms): 651 to 1,317 s each on 16 vCPUs (Intel Xeon)."]}